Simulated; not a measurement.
{"formula": "Sr3RhBi3", "space_group": "C2/m", "property": "Bader charges", "method": {"name": "r²SCAN+rVV10, with Bader's analysis of the density", "program": "our DFT code", "known_error": "In our tests on over 100 crystals, our DFT code's and VASP's mean charges of an element differed by 0.01 e in the median, and by about 0.3 e at most, in perchlorates, where our DFT code's match a calculation with all the electrons."}, "notes": ["Sites are numbered by element in the order of the structure's list, and are given only where an element's atoms differ by 0.05 e or more.", "A Bader charge is not an oxidation state: in a salt it's usually smaller, and in an alloy it also counts how the atoms share the space.", "Our own script averages the atoms' charges, and gives any maximum of the density on a bond between two like atoms of a non-metal or metalloid to those atoms.", "Electrons between the atoms, as in an electride, count as an atom's unless the density has a maximum there.", "The values leave out spin–orbit coupling."], "values": {"mean_charges_e": {"Sr": 1.35, "Rh": -0.94, "Bi": -1.04}, "charges_of_unlike_sites_e": {"Bi1": -0.39, "Bi2": -1.4, "Bi3": -1.33}, "mean_basin_volumes_Å3": {"Sr": 21.4, "Rh": 27.2, "Bi": 44.0}}, "structure": {"cell": {"a": 12.194, "b": 4.631, "c": 16.628, "beta": 107.7}, "sites": [["Sr", "4i", 0.0286, 0, 0.242], ["Sr", "4i", 0.1772, 0, 0.0811], ["Sr", "4i", 0.3823, 0, 0.3913], ["Rh", "4i", 0.3238, 0, 0.604], ["Bi", "4i", 0.1283, 0, 0.4595], ["Bi", "4i", 0.2506, 0, 0.7462], ["Bi", "4i", 0.446, 0, 0.0712]], "relaxed_in": "r²SCAN+rVV10", "starting_structure": "a calculated one from the Alexandria database"}, "ground_state": {"method": "r²SCAN+rVV10", "program": "our DFT code", "energy_above_hull_meV_per_atom": 84, "magnetic_order": "none"}, "run_times": {"this_property": ["Our DFT code, r²SCAN+rVV10 single point with Bader charges (14 atoms, 225 k-points): 22 s on 16 vCPUs (AMD EPYC)."]}}